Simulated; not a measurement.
{"formula": "Ti5CuSb3", "space_group": "P6_3/mcm", "property": "surface energy and work function", "of": {"face": "(1 0 -1 0)", "termination": "Sb, with Ti at 0.35 Å beneath it as cut"}, "method": {"name": "r²SCAN on a slab", "program": "dft", "known_error": "In our r²SCAN tests, work functions were 0.2 eV too low on average and up to 0.7 (37 faces of 16 crystals), and five elements' mean surface energies within 21% of measurement; compounds' are untested."}, "notes": ["The surface stress is rough: in our test on one face of a metal, it went from 0.8 to 1.9 N/m with the mesh and the thickness.", "The cut breaks 26.9 Ti–Sb (2.85 to 2.88 Å) and 17.9 Ti–Ti (3.32 Å) bonds per nm², for the two new faces together.", "The slab is bare and stoichiometric. A learned potential (PET-OMat) chose its cut and starting positions, from which r²SCAN relaxed it. A reconstruction may have been missed, and no other thickness was tried.", "The values leave out spin–orbit coupling."], "structure": {"cell": {"a": 8.145, "c": 5.476}, "sites": [["Ti", "4d", "1/3", "2/3", 0], ["Ti", "6g", 0.2671, 0, 0.25], ["Cu", "2b", 0, 0, 0], ["Sb", "6g", 0.617, 0, 0.25]], "relaxed_in": "r²SCAN", "starting_structure": "a calculated one from the Materials Project", "slab": {"atoms": 36, "thickness_A": 14.1, "surface_cell": {"a": 5.48, "b": 8.15, "gamma": 90.0}}}, "values": {"surface_energy_J_per_m2": 1.24, "work_function_eV": 4.33, "tensile_surface_stress_averaged_over_directions_N_per_m": 2.7, "outer_atoms_move_out_from_slab_middle_A": {"Sb": 0.15}}, "ground_state": {"method": "r²SCAN", "program": "dft", "energy_above_hull_meV_per_atom": 0, "magnetic_order": "none"}, "run_times": {"this_property": ["The learned potential PET-OMat, first guess at the structure, which DFT may not use (18 atoms): 7 s on 4 vCPUs (AMD EPYC).", "The learned potential PET-OMat, screening and relaxations of candidate slabs, 3 runs (at most 112 atoms): from 54 s (1 face) to 2.6 min (11 faces) on 16 vCPUs, summing to 5.4 min.", "r²SCAN relaxation in a fixed cell (36 atoms, 35 k-points, cell with vacuum, 4 steps): 83 s on 4 vCPUs (AMD EPYC 9R45).", "r²SCAN single point, 2 runs (36 atoms): 4 s (70 k-points, cell with vacuum) and 5 s (336 k-points) on one H100 GPU.", "r²SCAN single point (18 atoms, 700 k-points): 10 min on 4 vCPUs (AMD EPYC 7R43).", "r²SCAN relaxation in a fixed cell, 3 runs (cell with vacuum): from 45 s (36 atoms, 25 k-points, 5 steps) to 15 min (108 atoms, 12 k-points, 10 steps) on 16 vCPUs (Intel Xeon), summing to 23 min.", "r²SCAN relaxation in a fixed cell (108 atoms, 12 k-points, cell with vacuum, 7 steps): 13 s on one H100 GPU.", "r²SCAN single point, 6 runs: from 31 s (18 atoms, 588 k-points) to 4.8 min (72 atoms, 28 k-points, cell with vacuum) on 16 vCPUs, summing to 17 min.", "Together these used 13 vCPU-hours and 23 s of an H100.", "These runs were for 5 cuts of its faces together."]}}